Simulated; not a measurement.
{"formula": "Na2TlCrBr6", "space_group": "R3", "property": "orbital make-up of the electronic states", "method": {"name": "r²SCAN+U+rVV10 (U = 1 eV on Cr), with Löwdin's projections of the states", "program": "our DFT code", "known_error": "In our tests on eleven compounds of Cr to Ni, VASP's U, which acts on other orbitals than our DFT code's, gave the d states 1 to 9 points more of the valence edge, in one made the lowest empty state another band's, and moved the d states' centre up by up to 0.4 eV and the anion's p down by up to 0.6 in the five where those were compared, while another choice of orbitals often changes a share by 10 to 60% of itself."}, "notes": ["Our DFT code projects the states on free atoms' orbitals, made orthogonal by Löwdin's method, and our own script averages over energy, so counts and shares are approximate.", "A shell's centre is the mean energy of the middle 80% of its filled states, over all its element's atoms, and its marks are the means around their 10% and 90% points. Its count includes its share of the bonds, so a formally empty shell has one too.", "Energies are from the valence-band top, and states are counted down to −17 eV. A shell may have gaps between its marks, so its centre is a mean and needn't be a level. Weight in a distant band can pull a mark far out, and the centre too.", "The U lowers the filled states of the shell that it acts on and raises the empty ones, so these figures depend on its size.", "The shares of the highest filled and the lowest empty state are means over any states that are degenerate with them. Those within 0.3 eV can differ, since a flatter band nearby can outweigh that state.", "The rest of the states lies in shells that aren't named, such as most elements' outer s, or in no orbital, as between the atoms. Most metals' empty p shells aren't projected on, so their neighbours' counts and shares take in part of that weight.", "These states are calculated without spin–orbit coupling, which would split Br 4p and Tl 6p.", "The remaining notes are on the crystal's structure and ground state.", "In our tests on five chlorides and bromides, the gap in r²SCAN with a U was up to 1.5 eV too narrow.", "r²SCAN+U+rVV10 can choose the wrong magnetic order, or give one to a crystal that really has none."], "caution": "The crystal's structure or ground state is in some doubt; see the notes after the results.", "structure": {"cell": {"a": 7.2, "c": 19.744}, "sites": [["Na", "3a", 0, 0, 0], ["Na", "3a", 0, 0, 0.4779], ["Tl", "3a", 0, 0, 0.1853], ["Cr", "3a", 0, 0, 0.6685], ["Br", "9b", -0.0025, 0.2896, 0.7411], ["Br", "9b", 0.0325, 0.7368, 0.5912]], "relaxed_in": "r²SCAN+U+rVV10 (U = 1 eV on Cr)", "starting_structure": "a calculated one from the Alexandria database"}, "values": {"filled_shells": {"Tl 6s": {"electrons_per_atom": 1.9, "centre_eV": -3.44, "lower_mark_eV": -4.8, "upper_mark_eV": -0.1}, "Tl 6p": {"electrons_per_atom": 0.9, "centre_eV": null, "lower_mark_eV": null, "upper_mark_eV": -1.0}, "Cr 3d": {"electrons_per_atom": 4.5, "centre_eV": -2.39, "lower_mark_eV": -3.8, "upper_mark_eV": -0.9}, "Br 4p": {"electrons_per_atom": 5.5, "centre_eV": -1.78, "lower_mark_eV": -3.3, "upper_mark_eV": -0.6}}, "shares_within_0.3_eV_of_the_valence_band_top_percent": {"Br 4p": 74, "Tl 6s": 20, "Cr 3d": 4, "Tl 6p": 1, "the rest": 1}, "shares_within_0.3_eV_of_the_conduction_band_bottom_percent": {"Cr 3d": 56, "Br 4p": 35, "Tl 6p": 3, "the rest": 6}, "shares_of_the_highest_filled_state_percent": {"Br 4p": 76, "Tl 6s": 21, "Cr 3d": 1, "the rest": 2}, "shares_of_the_lowest_empty_state_percent": {"Cr 3d": 58, "Br 4p": 28, "Tl 6p": 7, "the rest": 7}, "other_spins_edge_below_the_valence_band_top_eV": 0.03, "other_spins_edge_above_the_conduction_band_bottom_eV": 1.51, "top_and_bottom_have_opposite_spins": false}, "ground_state": {"method": "r²SCAN+U+rVV10", "program": "our DFT code", "energy_above_hull_meV_per_atom": 63, "magnetic_order": "ferromagnetic", "kind_of_order_is_decided_in_this_method": false}, "notes_on_the_results": {"notes": ["Part of Tl 6p lies far down, among the s bands, which pull its lower mark down to −14.1 eV, and can pull its centre too, which comes out at −4.14 eV, so neither is given as a value.", "The remaining notes are on the crystal's structure and ground state.", "The magnetic order is undecided, since the lowest states are too close to rank with confidence. The spins lie 7.2 Å or more apart and hardly couple, so they would be paramagnetic at all but the lowest temperatures.", "The gap depends on the order: in r²SCAN+U+rVV10 and on the same k-points, another state, with opposed spins and no net moment, has a gap that is 0.14 eV wider."]}, "run_times": {"this_property": ["Our DFT code, r²SCAN+U+rVV10 single point with density of states (10 atoms, 5×5×5 k-mesh, 10×10×10 k-mesh for the density of states, spin-polarised): 50 s on 16 vCPUs (AMD EPYC)."]}}